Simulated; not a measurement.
{"material": "amorphous SiO₂/largely crystalline HfO₂ with an oxide layer of 50% Ce and 50% W", "family": "dipole layers between amorphous silica and largely crystalline hafnia", "design": {"dopant": "Ce", "codopant": "W", "share": 50}, "added_cations_1e14_per_cm2": {"Ce": 3.63, "W": 3.63}, "method": "Learned potentials made this structure. NEP89 quenched the two films, and PET-MAD relaxed them, and then, with every mass set to 25 u, melted the middle of the stack at 5000 K, held it at 3200 K for 4.5 ps, cooled it to 1400 K in 9 ps and then to 100 K, and relaxed it. r²SCAN at 500 eV (PAW, Γ point, dipole correction) then relaxed it for up to 12 steps, towards 0.12 eV/Å. Atoms tagged 0 stayed where the potentials put them, and those tagged 2 moved as one body. The undoped stacks' and crystalline oxides' values were calculated beforehand in the DFT code, with the same PAW files. A threshold shift is the vacuum step of a blank, which is the same stack with a layer of HfO₂, less this stack's.", "check_against_measurements": "This method missed its check: for six elements, differences between mean shifts were 0.32 V off, where 0.25 was allowed and predicting no change gives 0.44. That supports a large change's direction, and not its size. The other quantities are unchecked. No measured shift was compared for Ce. No measured shift was compared for W.", "limits": "There is no silicon channel, gate metal or fixed charge, and the layer was put at the interface by hand. The potentials have no explicit long-range electrostatics. PET-MAD's energies favour large dipoles more than r²SCAN's do, so it probably exaggerates differences between layers. The slab's free faces can set its gap. The melt's height is fixed by an assumed volume for each oxide, which the added thickness mostly repeats.", "note": "This is one small glass. Its step scatters from glass to glass by 0.6 to 1.2 V, depending on the layer, so only the mean of many is a prediction. A state's shares are as the DFT code divides it among the atoms, and another division would give other shares.", "zero_of_the_shifts": "The blank only adds HfO₂ to HfO₂, which should shift nothing, yet its vacuum step lies 0.26 ± 0.05 V from that of the stack with no layer, for an unknown cause. So the zero of these shifts is unsure by about that much, and those from the blank were mostly more negative than the measured ones.", "threshold_shift_of_all_cells_V": {"mean": -0.465, "standard_error": 0.059, "cells": 124, "mean_from_the_stack_with_no_layer": -0.196}, "r2SCAN": {"vacuum_step_hafnia_less_silica_eV": -0.844, "slab_gap_eV": 1.237, "highest_filled_state_shares": {"Si": 0.0, "O": 0.95, "Hf": 0.05, "W": 0.0, "Ce": 0.0}, "lowest_empty_state_shares": {"Si": 0.0, "O": 0.05, "Hf": 0.0, "W": 0.0, "Ce": 0.95}, "threshold_shift_V": -0.684, "largest_force_left_eV_per_angstrom": 0.107, "dopants": {"Ce": {"effective_coordination_number": 4.76, "oxygen_bond_angstrom": 2.209, "share_of_its_oxygens_on_Si": 0.24, "share_of_its_oxygens_on_Hf": 0.43}, "W": {"effective_coordination_number": 4.39, "oxygen_bond_angstrom": 1.818, "share_of_its_oxygens_on_Si": 0.17, "share_of_its_oxygens_on_Hf": 0.33}}, "Si_O_Si_bridges": 44, "oxygens_on_one_Si": 8, "O_O_bonds": 0}, "structure_from_the_learned_potentials": {"cell_angstrom": [10.5, 10.5, 30.0], "elements": "Si O O O O O O O O O Si O Si O O Si Si Si O O O O Si O O O O O Si O O Si O O O Si Si O O O O O O O O Si O Si O O Si Si Si O Si Si Si Si O O Si O O Si O O O Si O O Si O O O Hf Hf Hf O O Hf Hf O O O O Hf O O O Hf O O Hf O O O Hf O O Hf Hf Hf O Hf O O O O Hf O Hf O O O Hf Hf O O O O Hf O Hf O Hf O O O O Hf O O O O O O O Hf O O O O Hf Hf W O O Ce O O O Ce W W O O O O O Ce O O O O Ce O W O O O O O", "tags": "1011111110001011000010010010010011111100010010001011111110001100110001112112111111112222111212121212212112212222211121222121221212221121112112221111111111111111111111111111", "positions_angstrom": [[6.409, 4.711, 11.965], [1.604, 3.578, 8.55], [9.066, 1.616, 9.499], [0.428, 2.744, 10.754], [7.738, 5.696, 12.021], [8.072, 9.754, 9.813], [6.84, 0.583, 11.815], [5.707, 4.886, 10.472], [5.462, 9.437, 10.443], [5.848, 6.997, 8.913], [1.526, 3.075, 7.017], [8.261, 9.441, 5.286], [6.121, 1.723, 12.739], [1.726, 1.472, 6.952], [9.802, 7.484, 12.107], [0.691, 7.565, 13.015], [8.939, 3.014, 5.932], [4.393, 4.19, 6.959], [9.164, 0.213, 7.409], [5.529, 4.785, 5.9], [3.846, 1.097, 10.24], [5.599, 0.946, 6.114], [9.341, 0.075, 5.791], [1.952, 7.215, 12.077], [7.541, 5.536, 7.47], [2.897, 3.779, 6.353], [9.037, 8.254, 19.695], [0.413, 10.182, 5.529], [8.28, 0.438, 8.729], [0.613, 6.39, 14.116], [4.138, 5.215, 8.192], [7.196, 8.347, 5.918], [9.586, 3.535, 14.146], [7.379, 8.343, 11.807], [0.603, 0.014, 9.988], [10.232, 1.274, 10.554], [1.441, 9.267, 9.37], [6.031, 0.998, 14.212], [1.435, 9.415, 7.769], [3.192, 10.084, 5.881], [8.231, 4.339, 5.229], [9.68, 0.902, 12.017], [5.116, 2.912, 7.655], [6.744, 0.899, 8.444], [8.34, 6.87, 9.758], [7.1, 5.345, 5.91], [7.702, 2.66, 6.956], [7.386, 6.855, 8.414], [2.92, 9.267, 10.002], [7.171, 6.848, 5.23], [1.535, 3.758, 10.137], [4.819, 5.875, 9.506], [3.3, 1.946, 11.525], [6.85, 3.169, 12.389], [4.231, 10.131, 9.695], [8.358, 7.087, 11.403], [6.951, 9.685, 11.005], [1.708, 10.411, 6.513], [7.702, 8.119, 7.447], [9.097, 1.572, 5.14], [2.365, 9.661, 14.668], [3.544, 6.541, 10.226], [4.488, 10.1, 8.11], [6.295, 1.896, 7.253], [1.033, 7.728, 9.679], [2.05, 1.43, 12.414], [5.653, 8.899, 5.936], [4.717, 10.113, 6.501], [10.487, 3.394, 6.443], [2.929, 3.396, 10.868], [1.966, 6.702, 10.555], [1.178, 5.29, 10.446], [4.669, 5.978, 24.86], [3.632, 6.006, 20.938], [7.696, 4.221, 20.811], [6.108, 9.482, 23.333], [2.583, 0.693, 20.736], [6.483, 0.91, 19.182], [1.111, 9.444, 21.146], [10.494, 9.57, 19.332], [5.004, 5.948, 19.396], [3.701, 9.308, 20.643], [3.975, 4.151, 19.22], [9.245, 3.547, 19.833], [2.227, 5.98, 24.808], [0.857, 2.481, 23.328], [9.92, 9.48, 24.86], [4.993, 0.731, 23.042], [4.046, 0.813, 19.251], [0.307, 2.393, 19.026], [1.384, 0.603, 19.134], [10.242, 7.731, 23.045], [5.366, 9.708, 19.463], [4.994, 7.73, 23.046], [3.548, 7.232, 18.688], [10.243, 4.231, 23.044], [2.167, 7.268, 17.181], [2.227, 2.481, 24.801], [6.136, 7.766, 19.185], [8.773, 4.229, 24.437], [6.11, 2.48, 23.338], [2.518, 4.197, 20.75], [9.92, 5.98, 24.859], [7.477, 7.687, 20.749], [2.381, 8.84, 16.044], [4.993, 4.229, 23.045], [2.269, 0.728, 22.846], [1.214, 4.278, 19.191], [0.858, 5.981, 23.333], [2.227, 9.484, 24.806], [3.521, 4.228, 24.434], [7.478, 2.483, 24.815], [7.521, 4.226, 22.853], [7.384, 9.427, 14.894], [5.123, 2.499, 19.667], [2.471, 7.67, 20.688], [7.521, 0.736, 22.853], [2.031, 0.772, 15.128], [7.52, 7.73, 22.852], [4.668, 9.48, 24.857], [3.521, 0.729, 24.431], [10.368, 9.286, 17.273], [6.107, 5.979, 23.335], [6.267, 5.96, 21.136], [3.522, 7.729, 24.435], [7.478, 9.484, 24.806], [6.382, 9.401, 21.15], [2.271, 4.232, 22.847], [5.561, 5.62, 17.27], [8.772, 7.73, 24.436], [9.921, 2.479, 24.857], [10.242, 0.73, 23.041], [1.168, 2.422, 21.077], [6.838, 2.715, 17.164], [4.668, 2.478, 24.86], [6.347, 2.707, 21.214], [1.17, 7.784, 19.087], [8.099, 1.265, 18.016], [7.478, 5.981, 24.808], [7.938, 9.998, 17.232], [1.106, 6.003, 21.164], [2.27, 7.73, 22.851], [0.858, 9.48, 23.332], [8.774, 0.73, 24.436], [5.592, 9.742, 15.001], [3.091, 6.028, 15.957], [9.794, 0.081, 14.886], [9.92, 5.231, 15.349], [0.545, 6.071, 17.105], [5.244, 10.072, 16.668], [4.184, 3.128, 15.759], [10.245, 5.886, 19.312], [7.022, 4.511, 17.114], [9.097, 9.316, 15.919], [3.862, 9.846, 14.07], [8.74, 5.983, 20.836], [9.666, 2.352, 17.379], [1.198, 9.009, 13.698], [1.505, 3.506, 15.024], [0.197, 1.843, 13.577], [4.575, 2.089, 12.478], [8.582, 5.239, 17.585], [9.186, 7.612, 15.443], [3.674, 2.468, 21.087], [4.849, 5.784, 14.977], [9.371, 0.769, 19.481], [2.584, 2.432, 15.905], [7.158, 4.851, 15.362], [5.295, 5.224, 13.02], [5.332, 7.907, 14.893], [6.51, 4.307, 19.148], [2.064, 2.492, 17.564]]}, "structure_after_r2SCAN": {"cell_angstrom": [10.5, 10.5, 30.0], "elements": "Si O O O O O O O O O Si O Si O O Si Si Si O O O O Si O O O O O Si O O Si O O O Si Si O O O O O O O O Si O Si O O Si Si Si O Si Si Si Si O O Si O O Si O O O Si O O Si O O O Hf Hf Hf O O Hf Hf O O O O Hf O O O Hf O O Hf O O O Hf O O Hf Hf Hf O Hf O O O O Hf O Hf O O O Hf Hf O O O O Hf O Hf O Hf O O O O Hf O O O O O O O Hf O O O O Hf Hf W O O Ce O O O Ce W W O O O O O Ce O O O O Ce O W O O O O O", "tags": "1011111110001011000010010010010011111100010010001011111110001100110001112112111111112222111212121212212112212222211121222121221212221121112112221111111111111111111111111111", "positions_angstrom": [[6.441, 4.719, 11.936], [1.604, 3.578, 8.55], [9.064, 1.611, 9.507], [0.436, 2.734, 10.739], [7.765, 5.704, 12.002], [8.074, 9.739, 9.794], [6.851, 0.595, 11.764], [5.721, 4.884, 10.457], [5.454, 9.435, 10.447], [5.848, 6.997, 8.913], [1.526, 3.075, 7.017], [8.261, 9.441, 5.286], [6.148, 1.735, 12.696], [1.726, 1.472, 6.952], [9.813, 7.507, 12.108], [0.716, 7.611, 12.993], [8.939, 3.014, 5.932], [4.393, 4.19, 6.959], [9.164, 0.213, 7.409], [5.529, 4.785, 5.9], [3.823, 1.091, 10.228], [5.599, 0.946, 6.114], [9.341, 0.075, 5.791], [1.96, 7.252, 12.043], [7.541, 5.536, 7.47], [2.897, 3.779, 6.353], [9.094, 8.246, 19.71], [0.413, 10.182, 5.529], [8.28, 0.438, 8.729], [0.679, 6.452, 14.114], [4.138, 5.215, 8.192], [7.196, 8.347, 5.918], [9.649, 3.566, 14.084], [7.384, 8.347, 11.795], [0.599, 0.003, 9.988], [10.239, 1.27, 10.552], [1.438, 9.259, 9.365], [6.089, 1.004, 14.164], [1.435, 9.415, 7.769], [3.192, 10.084, 5.881], [8.231, 4.339, 5.229], [9.7, 0.898, 12.022], [5.116, 2.912, 7.655], [6.744, 0.899, 8.444], [8.352, 6.878, 9.749], [7.1, 5.345, 5.91], [7.702, 2.66, 6.956], [7.386, 6.855, 8.414], [2.914, 9.254, 9.999], [7.171, 6.848, 5.23], [1.537, 3.76, 10.136], [4.824, 5.872, 9.501], [3.313, 1.956, 11.512], [6.88, 3.179, 12.35], [4.223, 10.124, 9.693], [8.373, 7.101, 11.392], [6.95, 9.681, 10.981], [1.708, 10.411, 6.513], [7.702, 8.119, 7.447], [9.097, 1.572, 5.14], [2.423, 9.696, 14.628], [3.543, 6.529, 10.221], [4.488, 10.1, 8.11], [6.295, 1.896, 7.253], [1.027, 7.717, 9.657], [2.068, 1.465, 12.423], [5.653, 8.899, 5.936], [4.717, 10.113, 6.501], [10.487, 3.394, 6.443], [2.935, 3.405, 10.859], [1.967, 6.701, 10.535], [1.175, 5.287, 10.464], [4.736, 5.944, 24.834], [3.695, 5.991, 20.9], [7.743, 4.183, 20.781], [6.175, 9.447, 23.307], [2.641, 0.66, 20.714], [6.532, 0.89, 19.133], [1.161, 9.407, 21.116], [10.548, 9.538, 19.32], [5.052, 5.933, 19.359], [3.759, 9.272, 20.636], [4.034, 4.133, 19.199], [9.279, 3.499, 19.794], [2.294, 5.946, 24.783], [0.924, 2.446, 23.302], [9.986, 9.446, 24.834], [5.06, 0.697, 23.016], [4.106, 0.773, 19.249], [0.365, 2.353, 19.008], [1.445, 0.561, 19.108], [10.309, 7.696, 23.019], [5.425, 9.67, 19.464], [5.061, 7.695, 23.02], [3.608, 7.241, 18.641], [10.31, 4.197, 23.018], [2.202, 7.32, 17.169], [2.294, 2.446, 24.775], [6.208, 7.741, 19.156], [8.84, 4.194, 24.411], [6.177, 2.446, 23.312], [2.577, 4.174, 20.722], [9.986, 5.945, 24.834], [7.531, 7.649, 20.733], [2.465, 8.861, 15.995], [5.06, 4.194, 23.02], [2.336, 0.693, 22.82], [1.259, 4.247, 19.167], [0.925, 5.947, 23.308], [2.294, 9.449, 24.78], [3.588, 4.193, 24.408], [7.545, 2.448, 24.79], [7.588, 4.191, 22.827], [7.432, 9.415, 14.893], [5.168, 2.47, 19.645], [2.524, 7.646, 20.677], [7.588, 0.701, 22.827], [2.062, 0.79, 15.11], [7.587, 7.695, 22.826], [4.735, 9.445, 24.831], [3.588, 0.694, 24.405], [10.442, 9.179, 17.238], [6.174, 5.944, 23.31], [6.32, 5.924, 21.103], [3.589, 7.694, 24.409], [7.545, 9.449, 24.78], [6.446, 9.374, 21.127], [2.338, 4.197, 22.821], [5.605, 5.601, 17.234], [8.839, 7.695, 24.41], [9.988, 2.444, 24.831], [10.309, 0.695, 23.016], [1.225, 2.391, 21.047], [6.909, 2.703, 17.098], [4.735, 2.443, 24.834], [6.401, 2.678, 21.176], [1.219, 7.754, 19.067], [8.158, 1.251, 17.996], [7.545, 5.947, 24.782], [8.019, 9.963, 17.24], [1.164, 5.972, 21.129], [2.337, 7.695, 22.825], [0.925, 9.446, 23.306], [8.84, 0.695, 24.41], [5.642, 9.75, 14.948], [3.154, 6.056, 15.984], [9.838, 0.036, 14.89], [9.998, 5.245, 15.333], [0.615, 6.072, 17.066], [5.306, 10.084, 16.61], [4.2, 3.148, 15.665], [10.303, 5.857, 19.277], [7.078, 4.497, 17.073], [9.139, 9.263, 15.918], [3.905, 9.884, 14.006], [8.787, 5.945, 20.773], [9.755, 2.308, 17.339], [1.239, 9.058, 13.662], [1.472, 3.529, 15.092], [0.2, 1.808, 13.6], [4.603, 2.107, 12.442], [8.664, 5.194, 17.528], [9.174, 7.549, 15.436], [3.723, 2.443, 21.054], [4.874, 5.809, 14.948], [9.43, 0.742, 19.445], [2.617, 2.444, 15.887], [7.189, 4.831, 15.321], [5.331, 5.23, 12.997], [5.342, 7.924, 14.828], [6.577, 4.299, 19.095], [2.19, 2.459, 17.572]]}, "run_times": ["melt and quench of 2 cells with the learned potential PET-MAD, 64 runs (172 atoms): 3,196 to 5,453 s each on 4 vCPUs (AMD EPYC).", "r²SCAN relaxation, 128 runs (172 atoms): 432 to 8,788 s each on 16 vCPUs (AMD EPYC, Intel Xeon).", "HSE06 single point, 4 runs (172 atoms): 599 to 1,943 s each on 16 vCPUs (AMD EPYC, Intel Xeon)."]}